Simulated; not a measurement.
{"formula": "Ti6MnGa3", "space_group": "P2_1/m", "property": "magnetic ground state among collinear orders", "method": {"name": "r²SCAN", "program": "dft", "known_error": "On metals with no moment on V to Ni or in an f shell in our tests, it told rightly whether a magnet has a net moment or is an antiferromagnet in 4 of 7, gave moments to 7 of 18 that have no magnetic order, and made weak magnets' moments several times too large. Its competing phases and elements may have used any of our builds. Put on one zero, their energies agreed within 0.13 meV per atom in nine of ten, but about one magnetic run in fifty ended in another state."}, "notes": ["The moments are spins alone, and a site's is that within a sphere whose radius is about 0.4 of its atom's shortest bond.", "A label such as Ti1 counts that element's sites, in the structure's order.", "r²SCAN can give a metal moments that are too large, or that the real one lacks, and can choose the wrong order."], "caution": "Some of these results are doubtful; see the notes after them.", "structure": {"cell": {"a": 7.571, "b": 4.48, "c": 9.532, "beta": 108.16}, "sites": [["Ti", "2e", 0.04, 0.25, 0.4136], ["Ti", "2e", 0.2681, 0.25, 0.0077], ["Ti", "2e", 0.3504, 0.25, 0.3131], ["Ti", "2e", 0.4293, 0.25, 0.6233], ["Ti", "2e", 0.6416, 0.25, 0.1893], ["Ti", "2e", 0.8366, 0.25, 0.815], ["Mn", "2e", 0.5463, 0.25, 0.903], ["Ga", "2e", 0.1394, 0.25, 0.7166], ["Ga", "2e", 0.7239, 0.25, 0.5174], ["Ga", "2e", 0.961, 0.25, 0.1123]], "relaxed_in": "r²SCAN", "starting_structure": "a calculated one from the Alexandria database"}, "values": {"magnetic_order": "antiferromagnetic", "kind_of_order_is_decided_in_this_method": true, "net_moment_μB_per_formula_unit": 0.0, "site_moments_μB": {"Ti1": [0.39, -0.39], "Ti2": [0.08, -0.08], "Ti3": [0.95, -0.95], "Ti5": [0.07, -0.07], "Ti6": [0.15, -0.15], "Mn": [0.09, -0.09]}, "list_of_orders": [{"order": "the ground state's order (spins opposed in all of the Ti1–Ti3 pairs at 2.74 Å and all of the Ti3–Ti3 pairs at 4.18 Å)", "energy_meV_per_magnetic_atom": -47}, {"order": "spins opposed in all of the Mn–Ti5 pairs at 2.58 Å, all of the Ti1–Ti3 pairs at 2.74 Å, none of the Mn–Mn pairs at 3.11 Å and all of the Ti3–Ti3 pairs at 4.18 Å (0.3 μB on Mn)", "energy_meV_per_magnetic_atom": -47}, {"order": "spins opposed in all of the Mn–Ti5 pairs at 2.58 Å, none of the Mn–Mn pairs at 3.11 Å and all of the Ti3–Ti3 pairs at 4.18 Å (0.4 μB on Mn)", "energy_meV_per_magnetic_atom": -41}, {"order": "no moments", "energy_meV_per_magnetic_atom": 0}]}, "ground_state": {"method": "r²SCAN", "program": "dft", "energy_above_hull_meV_per_atom": 71}, "notes_on_the_results": {"notes": ["By their coarse meshes of k-points, the list's energies can be several meV off.", "Spins are opposed in all of the Ti3–Ti3 pairs at 4.22 Å and in none at 4.48 Å. The spins form alternating (102) layers, 3.4 Å apart.", "This is the lowest state found from 16 collinear starts. The list's distances and energies, per magnetic atom, are from rougher runs with fewer k-points, on the structure relaxed from parallel spins. With the two compared states relaxed and with the full k-points, this state lies 65 meV per magnetic atom below the state without moments. The list leaves out further states, from −37 up. The atoms that count as magnetic here are 1/6 of the Ti."]}}